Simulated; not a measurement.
{"formula": "Ba4CaCu2Fe4F28", "space_group": "C2", "property": "band gap", "method": {"name": "HSE06, without phonons or spin–orbit coupling", "program": "dft", "known_error": "In our tests on 44 magnetic insulators of 3d metals, HSE06 missed the measured gap, mostly an edge of absorption, by 0.7 eV on average, and was usually too wide."}, "notes": ["Whether the gap is direct is judged in the zone of the magnetic cell, which is twice as large as the crystal's primitive cell and folds its bands.", "The remaining notes are on the crystal's structure and ground state.", "r²SCAN+U can choose the wrong magnetic order, or give one to a crystal that really has none."], "caution": "The crystal's structure or ground state is in some doubt; see the notes after the results.", "structure": {"cell": {"a": 13.804, "b": 5.347, "c": 14.753, "beta": 91.68}, "sites": [["Ba", "4c", 0.1942, 0, 0.3797], ["Ba", "4c", 0.1924, 0.0808, 0.8615], ["Ca", "2a", 0, 0.6115, 0], ["Cu", "4c", -0.0058, 0.5308, 0.7496], ["Fe", "4c", 0.1118, 0.0219, 0.6214], ["Fe", "4c", 0.1183, 0.0485, 0.1222], ["F", "4c", 0.017, 0.0639, 0.4084], ["F", "4c", 0.013, 0.9711, 0.9099], ["F", "4c", 0.0503, 0.4798, 0.8631], ["F", "4c", 0.0643, 0.5729, 0.3573], ["F", "4c", 0.0711, 0.8178, 0.7325], ["F", "4c", 0.0853, 0.2421, 0.2286], ["F", "4c", 0.1249, 0.3293, 0.0419], ["F", "4c", 0.1484, 0.7495, 0.5511], ["F", "4c", 0.1029, 0.316, 0.7078], ["F", "4c", 0.1175, 0.7443, 0.1977], ["F", "4c", 0.1586, 0.8261, 0.0251], ["F", "4c", 0.1714, 0.2332, 0.5361], ["F", "4c", 0.237, 0.9964, 0.6887], ["F", "4c", 0.2505, 0.0834, 0.1613]], "relaxed_in": "r²SCAN+U (U = 2.5 eV on Fe)", "starting_structure": "a calculated one from the Materials Project"}, "values": {"band_gap_eV": 2.01, "gap_type": "indirect, but nearly direct", "least_direct_gap_eV": 2.02, "sizes_of_the_largest_moments_within_atomic_spheres_μB": {"Fe": 4.08, "F": 0.14}}, "ground_state": {"method": "r²SCAN+U", "program": "dft", "energy_above_hull_meV_per_atom": 46, "band_gap_eV": 0.81, "magnetic_order": "antiferromagnetic"}, "notes_on_the_results": {"notes": ["The remaining notes are on the crystal's structure and ground state.", "The crystal's relaxation moved far from the starting structure."]}, "run_times": {"this_property": ["HSE06 single point with band energies (78 atoms, 6 k-points, bands at 1 k-point, spin-polarised): 2.2 min on 32 vCPUs (AMD EPYC)."]}}